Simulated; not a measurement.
{"formula": "WCoNi4", "space_group": "C2/m", "property": "magnetocrystalline anisotropy and orbital moments", "method": {"name": "r²SCAN with spin–orbit coupling, in the projected form, by second variation, summed by tetrahedra", "program": "dft", "known_error": "On 20 ferromagnetic metals in our tests, given their measured structures and orders, it had the measured easy direction for 16 and the anisotropy constant within a factor of two for 10, but another order can reverse its sign. r²SCAN has no unique form for spins that can tilt. On 60 random magnets with small cells, in the DFT code but with smearing, older PAW data and coarser k-meshes, the spin–orbit part in its multicollinear form, which we trust less, differed from the projected form's by a median of 21%, and had the other sign for 6. In the projected form, second variation came within 10% of self-consistent runs for 56 of the 58 of those that had both."}, "notes": ["The anisotropy field is 2K/M, the magnetic hardness is √(K/μ₀M²), and the bound on the energy product is for a coercivity as large as that field.", "With so heavy an element, second variation can be a third off a self-consistent result.", "The anisotropy is for 0 K, and includes the dipolar energy. We haven't tested the orbital moments against measurements.", "An element's sites are numbered as they come in the structure.", "The remaining notes are on the crystal's structure and ground state.", "r²SCAN puts the magnetic metals Cr, Fe and Co too low in energy beside many of their compounds, so one that has been made can seem unstable, most of all where that element is among its competing phases.", "r²SCAN can give a metal moments that are too large, or that the real one lacks, and can choose the wrong order."], "structure": {"cell": {"a": 4.374, "b": 7.51, "c": 4.38, "beta": 109.07}, "sites": [["W", "2a", 0, 0, 0], ["Co", "2d", 0, 0.5, 0.5], ["Ni", "4g", 0, 0.335, 0], ["Ni", "4h", 0, 0.1681, 0.5]], "relaxed_in": "r²SCAN", "starting_structure": "a calculated one from the Alexandria database"}, "values": {"anisotropy_constant_MJ_per_m3": 1.44, "anisotropy_energy_meV_per_magnetic_atom": 0.61, "easy_axis": "[4 0 −3]", "hard_axis": "[0.86 0 1]", "direction_is_clear_of_the_k_point_error": true, "anisotropy_field_T": 6.7, "magnetic_hardness_parameter": 2.51, "bound_on_the_energy_product_kJ_per_m3": 57, "spin_magnetisation_T": 0.54, "orbital_moments_μB": {"spins along [4 0 −3]": {"W": -0.034, "Co": 0.092, "Ni1": 0.012, "Ni2": 0.034}, "spins along b": {"W": -0.031, "Co": 0.087, "Ni1": 0.009, "Ni2": 0.027}}}, "ground_state": {"method": "r²SCAN", "program": "dft", "energy_above_hull_meV_per_atom": 60, "magnetic_order": "ferromagnetic"}, "notes_on_the_results": {"notes": ["Spin–orbit coupling is added to the collinear state by second variation. In r²SCAN the spin moments within atomic spheres are Co 1.94, Ni1 0.20, Ni2 0.47 μB. The magnetic atoms are taken to be those of Co.", "The easiest direction is [4 0 −3]. Spins along b cost 0.61 meV per magnetic atom more, and along [0.86 0 1], the hardest, 1.81. The barrier between the first two is K = 1.44 MJ/m³, to within about 0.15 from the k-points and how they are summed.", "In meV per magnetic atom, the energy along b less that along [4 0 −3] is made of +0.48 from spin–orbit coupling in second variation with smearing, +0.13 from removing the smearing and +0.00 from the dipolar fields between the atoms (without a sample's shape). Half the change in each element's spin–orbit energy is W +0.08, Co +0.22, Ni +0.17. That splits what two elements cause together equally between them, and would add up to the first part if second order were exact.", "Orbital moments are means over a site's atoms, projected on orthogonalised (Löwdin) atomic orbitals, in second variation, and positive where parallel to the atom's spin.", "The dipolar part is summed over the spin density of the run without spin–orbit coupling. It leaves out each atom's field on itself, taking an atom to be all the points that lie nearest to it.", "In its projected form, r²SCAN sees the spin density only along the direction that is being tested, so a tilt of the spins away from that direction has no exchange field.", "The finest k-mesh has 15,552 points. The directions' energies are summed on it by tetrahedra, which have no smearing but converge more slowly with the k-mesh. The density, the spin and orbital moments and the elements' shares have a Gaussian smearing of 0.1 eV. The PAW data and the cutoff, of 561 eV, are the defaults of the DFT code."]}, "run_times": {"this_property": ["r²SCAN single point (6 atoms, 576 k-points, spin-polarised): 36 s on 4 vCPUs (Intel Xeon).", "NumPy and SciPy, dipolar sum over the spin density: 3 s on 4 vCPUs (Intel Xeon).", "r²SCAN single point with force-theorem magnetic anisotropy, continued from the converged state, 2 runs (6 atoms, 576 k-points, spin-polarised): 5.1 min (4,608-point k-mesh for the non-self-consistent bands) and 14 min (15,552-point k-mesh for the non-self-consistent bands) on 4 vCPUs (Intel Xeon).", "Together these used 80 vCPU-minutes."]}}